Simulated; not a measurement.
{"formula": "FeVO4", "space_group": "P-1", "property": "band gap", "method": {"name": "HSE06, without phonons or spin–orbit coupling", "program": "dft", "known_error": "In our tests on 44 magnetic insulators of 3d metals, HSE06 missed the measured gap, mostly an edge of absorption, by 0.7 eV on average, and was usually too wide."}, "notes": ["Whether the gap is direct is judged in the zone of the magnetic cell, which is twice as large as the crystal's primitive cell and folds its bands.", "Excitations within a partly filled d shell can absorb light far below this gap.", "The remaining notes are on the crystal's structure and ground state.", "r²SCAN+U+rVV10 can choose the wrong magnetic order, or give one to a crystal that really has none."], "caution": "The crystal's structure or ground state is in some doubt; see the notes after the results.", "values": {"band_gap_eV": 3.46, "gap_type": "indirect", "least_direct_gap_eV": 3.53, "sizes_of_the_largest_moments_within_atomic_spheres_μB": {"Fe": 3.99, "O": 0.13}}, "measured": ["Measured on FeVO4 (phase I, P-1): band gap 2.1 eV."], "structure": {"cell": {"a": 4.884, "b": 5.132, "c": 5.929, "alpha": 89.75, "beta": 72.55, "gamma": 80.79}, "sites": [["Fe", "2i", 0.0142, 0.2467, 0.3507], ["V", "2i", 0.3624, 0.1918, 0.7758], ["O", "2i", 0.2119, 0.3873, 0.5825], ["O", "2i", 0.238, 0.9065, 0.7982], ["O", "2i", 0.256, 0.8884, 0.3458], ["O", "2i", 0.265, 0.334, 0.0499]], "relaxed_in": "r²SCAN+U+rVV10 (U = 2.5 eV on Fe and 1 eV on V)", "starting_structure": "a calculated one from the Alexandria database"}, "ground_state": {"method": "r²SCAN+U+rVV10", "program": "dft", "energy_above_hull_meV_per_atom": 6, "band_gap_eV": 2.48, "magnetic_order": "antiferromagnetic"}, "notes_on_the_results": {"notes": ["The remaining notes are on the crystal's structure and ground state.", "The crystal's relaxation began in space group P2_1/c with 24 atoms in the primitive cell, and didn't keep that symmetry.", "The crystal's strongest bonds, judged by their lengths, formed layers before its relaxation, and now form a three-dimensional network.", "The crystal lies 6 meV per atom above another structure of this formula, a measured one (COD 1544379) in space group Cmcm."]}, "run_times": {"this_property": ["HSE06 single point with band energies (24 atoms, 36 k-points, bands at 10 k-points, spin-polarised): 97 s on 16 vCPUs (Intel Xeon)."]}}